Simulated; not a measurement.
{"formula": "C5H6N6", "space_group": "P2/c", "property": "effective masses", "method": {"name": "r²SCAN+rVV10 without spin–orbit coupling or phonons, as the bare bands' conductivity masses, averaged over each edge's carriers at 300 K", "program": "The DFT code and BoltzTraP2 26.3.1"}, "notes": ["A carrier's mass is the harmonic mean over directions.", "The distance to the next band is the least at one k-point, among the states within 0.1 eV of the edge.", "A density-of-states mass gives the effective density of states at 300 K, and can lie under the conductivity mass where a band isn't parabolic.", "Coordinates of k are in the reciprocal axes of the conventional cell.", "The remaining notes are on the crystal's structure and ground state.", "In a crystal of molecules, the gap in r²SCAN+rVV10 was typically 35 to 45% narrower than by G₀W₀ in our tests."], "structure": {"cell": {"a": 12.353, "b": 4.066, "c": 16.006, "beta": 127.56}, "sites": [["C", "2e", 0, 0.0489, 0.25], ["C", "2f", 0.5, 0.7072, 0.25], ["C", "4g", 0.125, 0.4385, 0.653], ["C", "4g", 0.2107, 0.3464, 0.3005], ["C", "4g", 0.2826, 0.2184, 0.0358], ["C", "4g", 0.4645, 0.032, 0.5926], ["H", "4g", 0.0693, 0.1031, 0.8192], ["H", "4g", 0.115, 0.2937, 0.5921], ["H", "4g", 0.1935, 0.3745, 0.9883], ["H", "4g", 0.2769, 0.2648, 0.3815], ["H", "4g", 0.4251, 0.4408, 0.7482], ["H", "4g", 0.4462, 0.1382, 0.8946], ["N", "4g", 0.0229, 0.386, 0.1357], ["N", "4g", 0.0802, 0.2475, 0.2315], ["N", "4g", 0.2423, 0.454, 0.7534], ["N", "4g", 0.3124, 0.0663, 0.1204], ["N", "4g", 0.3728, 0.1651, 0.0148], ["N", "4g", 0.4297, 0.0929, 0.656]], "relaxed_in": "r²SCAN+rVV10", "starting_structure": "a measured one from the Crystallography Open Database"}, "values": {"electron_mass_mₑ": 7.0, "electron_masses_by_direction_mₑ": {"along b": 4.1, "at 15° from a": 7.2, "at 15° from the normal to the ab plane": 22}, "electron_density_of_states_mass_mₑ": 4.8, "effective_density_of_conduction_states_at_300_K_per_cm3": 2.7e+20, "conduction_bottom_at": "zone-boundary point k = (0.5, 0.5, 0)", "distance_to_the_next_conduction_band_eV": 0.0, "hole_mass_mₑ": 10, "hole_masses_by_direction_mₑ": {"along b": 6.2, "at 8° from the normal to the bc plane": 11, "at 8° from c": 24}, "hole_density_of_states_mass_mₑ": 8.4, "effective_density_of_valence_states_at_300_K_per_cm3": 6.1e+20, "valence_top_at": "zone-boundary point k = (0.5, 0.5, 0)", "distance_to_the_next_valence_band_eV": 0.0}, "ground_state": {"method": "r²SCAN+rVV10", "program": "dft", "energy_above_hull_meV_per_atom": 254, "magnetic_order": "none"}, "notes_on_the_results": {"notes": ["The remaining notes are on the crystal's structure and ground state.", "Its volume ends 5% smaller than in the measured structure from which it began. The calculation leaves out thermal and zero-point expansion."], "on_the_method": {"known_error": "We have no test on crystals of molecules or on bands as narrow as its electrons' and holes', whose masses depend strongly on the functional, and whose real carriers often hop as small polarons."}}, "run_times": {"this_property": ["r²SCAN+rVV10 single point with band energies, 5 runs (68 atoms, 18 k-points): from 12 s (bands at 30 k-points) to 1.7 min (bands at 320 k-points) on 16 vCPUs, summing to 3.6 min.", "BoltzTraP2, band interpolation and Boltzmann transport (68 atoms, 18 bands, 180 irreducible k-points): 7 s on 4 vCPUs (Intel Xeon).", "Together these used 59 vCPU-minutes."]}}